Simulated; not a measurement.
{"formula": "Tl2MgMnO6", "space_group": "R3", "property": "band gap", "method": {"name": "HSE06, without phonons or spin–orbit coupling, but for the values that name the coupling", "program": "dft", "known_error": "In our tests on 44 magnetic insulators of 3d metals, HSE06 missed the measured gap, mostly an edge of absorption, by 0.7 eV on average, and was usually too wide."}, "notes": ["Whether the gap is direct is judged in the zone of the magnetic cell, which is twice as large as the crystal's primitive cell and folds its bands.", "That is with the moments along c, and is only an estimate, since a magnet's band edges may be other states in the two methods.", "The remaining notes are on the crystal's structure and ground state.", "r²SCAN can choose the wrong magnetic order, or give one to a crystal that really has none."], "values": {"band_gap_eV": 2.43, "gap_type": "direct", "least_direct_gap_eV": 2.43, "band_gap_with_spin_orbit_eV": 2.42}, "structure": {"cell": {"a": 5.367, "c": 13.566}, "sites": [["Tl", "3a", 0, 0, 0], ["Tl", "3a", 0, 0, 0.4994], ["Mg", "3a", 0, 0, 0.233], ["Mn", "3a", 0, 0, 0.7295], ["O", "9b", 0.0098, 0.6055, 0.4713], ["O", "9b", 0.0777, 0.3609, 0.3102]], "relaxed_in": "r²SCAN", "starting_structure": "a calculated one from the Alexandria database"}, "ground_state": {"method": "r²SCAN", "program": "dft", "energy_above_hull_meV_per_atom": 33, "band_gap_eV": 1.51, "band_gap_with_spin_orbit_eV": 1.5, "magnetic_order": "antiferromagnetic"}, "notes_on_the_results": {"notes": ["The gap with spin–orbit coupling is HSE06's, less the 0.01 eV that the coupling takes from the gap in r²SCAN on this structure."]}, "run_times": {"this_property": ["HSE06 single point (20 atoms, 32 k-points, spin-polarised): 61 s on 16 vCPUs (Intel Xeon)."]}}